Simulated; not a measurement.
{"formula": "Ca2PF", "space_group": "Pmmn", "property": "Bader charges", "method": {"name": "r²SCAN, with Bader's analysis of the density", "program": "our DFT code", "known_error": "In our tests on over 100 crystals, our DFT code's and VASP's mean charges of an element differed by 0.01 e in the median, and by about 0.3 e at most, in perchlorates, where our DFT code's match a calculation with all the electrons."}, "notes": ["Sites are numbered by element in the order of the structure's list, and are given only where an element's atoms differ by 0.05 e or more.", "A Bader charge is not an oxidation state: in a salt it's usually smaller, and in an alloy it also counts how the atoms share the space.", "Our own script averages the atoms' charges, and gives any maximum of the density on a bond between two like atoms of a non-metal or metalloid to those atoms.", "The remaining notes are on the crystal's structure and ground state.", "The gap in r²SCAN is typically 20 to 30% too narrow, by our tests."], "values": {"mean_charges_e": {"Ca": 1.48, "P": -2.08, "F": -0.88}, "charges_of_unlike_sites_e": {"Ca1": 1.41, "Ca2": 1.55}, "mean_basin_volumes_Å3": {"Ca": 14.0, "P": 40.6, "F": 16.3}}, "structure": {"origin_choice": 2, "cell": {"a": 3.884, "b": 4.278, "c": 10.206}, "sites": [["Ca", "2a", 0.25, 0.25, 0.1112], ["Ca", "2b", 0.25, 0.75, 0.3855], ["P", "2a", 0.25, 0.25, 0.8228], ["F", "2a", 0.25, 0.25, 0.4709]], "relaxed_in": "r²SCAN", "starting_structure": "a calculated one from the Alexandria database"}, "ground_state": {"method": "r²SCAN", "program": "our DFT code", "energy_above_hull_meV_per_atom": 23, "magnetic_order": "none"}, "run_times": {"this_property": ["Our DFT code, r²SCAN single point with Bader charges (8 atoms, 240 k-points): 8 s on 4 vCPUs (AMD EPYC)."]}}